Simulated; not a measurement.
{"formula": "LiRhO2", "space_group": "Fd-3m", "property": "relaxed structure and formation energy", "method": {"name": "r²SCAN", "program": "dft", "known_error": "On oxides and halides in our tests, it missed measured formation enthalpies by 0.07 eV per atom and volumes by 1% on average. Its competing phases and elements may have used any of our builds. Put on one zero, their energies agreed within 0.13 meV per atom in nine of ten, but about one magnetic run in fifty ended in another state."}, "notes": ["A learned potential took the relaxation's first steps, and DFT finished it. No distortion of lower symmetry was looked for, except any that an order of spins or orbitals brings, so the crystal may be unstable against one.", "The hull is built from a list of measured and predicted phases of these elements, in the same method. Most of those were relaxed by a learned potential and then loosely by DFT, which in a few left the potential's cell as it was.", "In our tests the cohesive energies of 22 transition metals missed by 0.4 eV per atom on average, and a compound carries its elements' errors in proportion.", "The formation energy is relative to bcc Li, fcc Rh and O₂ molecules.", "A real form can lie above another if it is made at high pressure or temperature. DFT can also misrank two forms, as r²SCAN puts rutile above anatase, and hcp Co above bcc.", "In our tests on compounds of Rh, Ir, Pd, Pt or Au with oxygen or a halogen, the gap in r²SCAN was typically 30 to 50% narrower than HSE06's, which may itself be too wide."], "structure": {"origin_choice": 2, "cell": {"a": 8.479}, "sites": [["Li", "16c", 0, 0, 0], ["Rh", "16d", 0.5, 0.5, 0.5], ["O", "32e", 0.2571, 0.2571, 0.2571]], "relaxed_in": "r²SCAN", "before_relaxation": {"source": "a calculated one from the Materials Project", "space_group": "Fd-3m", "origin_choice": 2, "cell": {"a": 8.47}, "sites": [["Li", "16c", 0, 0, 0], ["Rh", "16d", 0.5, 0.5, 0.5], ["O", "32e", 0.2566, 0.2566, 0.2566]]}}, "values": {"formation_energy_eV_per_atom": -1.417, "energy_above_hull_meV_per_atom": 8, "cohesive_energy_eV_per_atom": 4.59, "band_gap_eV": 1.85, "gap_is_direct": true, "least_direct_gap_eV": 1.85, "density_g_per_cm3": 6.18, "volume_Å3_per_atom": 9.53, "magnetic_order": "none", "dimensions_of_bonding": 3, "is_polar": false, "nearest_neighbours_Å": {"Rh–O": 2.06, "Li–O": 2.18}, "neighbours": {"Li": "6 O at 2.18 Å [LiO₆ octahedron, angles 87 to 93°]", "Rh": "6 O at 2.06 Å [RhO₆ octahedron, angles 87 to 93°]", "O": "3 Rh at 2.06 Å and 3 Li at 2.18 Å"}, "shortest_distances_of_other_pairs_Å": {"Li–Li": 3.0, "Li–Rh": 3.0, "Rh–Rh": 3.0}, "lowest_mixture_of_other_formulas": [{"formula": "Li9Rh7O16", "space_group": "P-1", "share_of_atoms": 0.8, "formation_energy_eV_per_atom": -1.492, "structure_is_by_analogy": true}, {"formula": "LiRh2O4", "space_group": "P2_1/c", "share_of_atoms": 0.175, "formation_energy_eV_per_atom": -1.236, "structure_is_by_analogy": true}, {"formula": "Rh", "share_of_atoms": 0.025}], "energy_above_that_mixture_meV_per_atom": -7}, "notes_on_the_results": {"notes": ["Through its 6 O, Li shares edges with 6 Li and 6 Rh, and corners with 6 Rh. Through its 6 O, Rh shares edges with 6 Li and 6 Rh, and corners with 6 Li.", "The crystal lies 8 meV per atom above another structure of this formula, a measured one (COD 1008161) in space group R-3m. That structure has a formation energy of −1.425 eV per atom and 9.4 Å³ per atom, and is listed with 4 atoms in its primitive cell. On its own mesh of k-points, that structure's gap is 1.9 eV in r²SCAN.", "The relaxed crystal is itself among the listed phases, one from the Materials Project, and the Materials Project or the COD lists a sample in its space group.", "No moments survive from a start with parallel spins.", "The band gap is direct, at a point near k = (0.95, 0, 0). Here k is in the reciprocal axes of the conventional cell."]}, "run_times": {"relaxation_and_ground_state": ["r²SCAN single point, 2 runs (16 atoms): 9 s (4×4×4 k-mesh, spin-polarised) and 12 s (7×7×7 k-mesh) on 4 vCPUs (AMD EPYC).", "r²SCAN relaxation (16 atoms, 4×4×4 k-mesh, 5 steps): 11 s on 4 vCPUs (AMD EPYC).", "r²SCAN single point with band energies, 3 runs (16 atoms, 4×4×4 k-mesh): from 8 s (bands at 11 k-points) to 10 s (bands at 12 k-points) on 4 vCPUs (AMD EPYC), summing to 27 s.", "Together these used 3.9 vCPU-minutes."]}}